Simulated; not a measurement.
{"fragment": "SiHCl2", "formula": "SiHCl2", "covered_by": "Rh*, 32 in the cell, or 20.2 a nm²", "face": "MnP-type RhSi(011)", "about": "Part of a network of reactions for the thermal atomic layer deposition of RhSi on itself. The slab was cut from the crystal at rev-vdW-DF2's lattice (a = 5.570, b = 3.107, c = 6.393 Å), and is 7.0 Å thick, with its lowest 50% of atoms held and Si outermost. In rev-vdW-DF2 it had the lowest surface energy of 38 endings of 9 low-index faces that aren't polar, each in its smallest cell, at chemical potentials midway between those of the film's equilibria with its two neighbouring solids. In rev-vdW-DF2's tests of this slab with Cl, CO and an adatom, a finer k-mesh than the energies' moved an energy of adsorption by up to 0.02 eV (1.2%), and more held layers by 0.05 eV (3.8%), where the percentages are of those energies' mean size. The film is taken to be this form of the crystal, though it may grow in another, or be amorphous.", "method": "Plane-wave PAW DFT in our DFT code. rev-vdW-DF2 made the structures and vibrations, from starts that learned potentials proposed, and r²SCAN+rVV10, optB88-vdW and RPBE are single points on those structures. optB88-vdW is close kin to rev-vdW-DF2, so their agreement shows little. RPBE has no dispersion, so it binds large fragments too weakly, to the slab and to each other. A star marks what is adsorbed. Energies are electronic, with no zero-point energy unless they say so. PET-MAD ran with D3 dispersion. The slab is Rh48Si48, with its lowest 48 atoms held, in a cell of 1.58 nm² by 25 Å, with a dipole correction. Its k-mesh is 2×2 shifted for structures and 2×2 shifted for energies, which are extrapolated from a Gaussian smearing of 0.2 eV. Each energy had a search for lower electronic states. rev-vdW-DF2's also tested for a magnet, and the other methods have spin only where it found one. In a bond or a structure the slab's atoms are marked (s) and the layer's (l), and z is from the slab's highest atom under the layer alone. Atoms count as bonded within 1.22 times the sum of their covalent radii plus 0.1 Å, and hollows of different stacking aren't told apart. Wavenumbers are with the slab held still, so by the reduced mass the stretch of a bond to one of its atoms is too low, by up to about half where that atom is much the lighter. The layer is held still too, so the stretch of a heavy atom's bond to one of its light atoms can be several times too low. The layer serves as the surface. Its atoms stay near their places in the lowest arrangement found in which all touch the slab, and none of the slab's moves by over about 1.8 Å. Each energy is taken against that layer alone. Whatever the equation names is added to the whole layer. Whether such a layer would form, or last at a process's temperature, isn't tested here.", "the_layer_alone_in_rev-vdW-DF2": {"copies_by_their_bonds": {"Rh to 4 Rh and 2 Si": 8, "Rh to 1 Rh and 2 Si": 8, "Rh to 1 Si": 8, "Rh to 1 Rh and 1 Si": 8}, "contacts_of_bonding_length_between_copies": {"Rh–Rh": 96}, "it_rebuilds_the_face": "It moves atoms of the slab by up to about 0.8 Å."}, "known_errors": ["Against 9 binding energies of H, O and small molecules on Ru, Rh and Ir, derived from measurements, the mean absolute error was 0.33 eV (29% of the mean size) in rev-vdW-DF2, 0.49 (43%) in r²SCAN+rVV10, 0.33 (29%) in optB88-vdW and 0.29 (25%) in RPBE. In rev-vdW-DF2, all of them were too strong. RPBE's error is mostly that of NH₃ and two alkanes, which it binds too weakly or not at all. In rev-vdW-DF2, 7 differences between them of over 0.2 eV (0.61 on average) were 25% off, and 100% had the right sign. So rev-vdW-DF2 missed our pass mark (0.2 eV and 25%, with differences under 50% off and 85% right in sign). Trends between faces are barely tested. No measured case had a halogen, a precursor or a large ligand, or was on Mo or a compound.", "That check is of clean faces. Among spectators only two values were checked, water's binding among O on Ru and CO's barrier to burning among O on Rh (with 0.44 of a layer, against the measured 0.5), and the mean absolute error was 0.18 eV (20% of the mean size) in rev-vdW-DF2, 0.33 (37%) in r²SCAN+rVV10, 0.18 (21%) in optB88-vdW and 0.27 (30%) in RPBE. These are too few for a pass.", "A lower arrangement may exist. A fragment that is no step's reactant has seldom had such a start.", "Of 161 random states and tops on covered faces, a search twice as long from another seed found one lower by over 0.1 eV for 29 (18%), by 1.12 eV at most, and only a higher one for 25. It found one for 1 of the 2 that had none.", "In 14 random cases with no spin in the narrower cells, VASP's r²SCAN+rVV10 gave the saddles' heights over their two ends within 0.008 eV of this program's on average (1.0% of their mean size), and 0.04 eV at worst."], "search": "The learned potential PET-MAD relaxed 112 starts, and then 64 changes to the lowest. Another learned potential relaxed the lowest again, with more starts. DFT relaxed 3 of the proposed structures.", "reaction": "2 HCl(g) + SiH4(g) → SiHCl2* + 2.5 H2(g)", "its_energy_eV": {"covered": {"rev-vdW-DF2": -4.39, "r²SCAN+rVV10": -4.83, "optB88-vdW": -4.32, "RPBE": -3.19, "range": "1.64 eV, 39% of their mean size (0.51 eV without RPBE)", "signs": "agree"}}, "in_rev-vdW-DF2": {"bonded": "Cl to 1 Rh (×2); Si to 3 Rh; H to 1 Rh", "bonds_to_the_slab_Å": {"Cl1–Rh(l)": [2.48], "Si2–Rh(l)": [2.25, 2.35, 2.44], "H3–Rh(l)": [1.7], "Cl4–Rh(l)": [2.37]}, "own_bonds_Å": {"Cl1–Si2": 2.18, "Si2–H3": 1.77, "Si2–Cl4": 2.33}, "bader_charge_e": 0.26, "bader_charges_e": {"Cl1": -0.64, "Si2": 1.78, "H3": -0.32, "Cl4": -0.55}, "work_function_eV": {"the_layer_alone": 5.11, "with_it": 5.1}, "wavenumbers_cm-1": "59 92 115 145 187 194 265 282 437 486 708 1553", "structure_Å": "Cl1 0.00 0.00 4.36; Si2 -1.84 0.44 3.27; H3 -2.77 1.71 4.09; Cl4 -3.06 -1.11 4.51; Rh(l) 1.31 -1.12 2.58; Rh(l) -0.97 1.88 1.50; Rh(l) -2.51 -0.40 1.29; Rh(l) -3.45 1.99 2.56; Rh(l) -4.24 -1.88 2.61"}, "notes": ["So that value says nothing of the layer's effect, and isn't given."], "run_times": ["a search for a fragment's layers with the learned potential PET-MAD (132 atoms): 3,037 s on 16 vCPUs (AMD EPYC).", "anneals by molecular dynamics, and relaxations with a learned potential, and not DFT (128 atoms): 124 s on one shared H100.", "relaxations with a learned potential, and not DFT, 2 runs (128 to 132 atoms): 2 to 29 s each on one shared H100.", "rev-vdW-DF2 relaxation of a slab in our DFT code, 8 runs (128 to 132 atoms): 249 to 654 s each on 16 vCPUs (AMD EPYC, Intel Xeon).", "rev-vdW-DF2 single point on a slab in our DFT code, with a search for lower electronic states, 4 runs (128 to 132 atoms): 186 to 624 s each on 16 vCPUs (AMD EPYC, Intel Xeon).", "a search for a fragment's poses with the learned potential PET-MAD (132 atoms): 1,342 s on 16 vCPUs (Intel Xeon).", "r²SCAN+rVV10 single point on a slab in our DFT code, with a search for lower electronic states, 2 runs (128 to 132 atoms): 221 to 349 s each on 16 vCPUs (AMD EPYC, Intel Xeon).", "optB88-vdW single point on a slab in our DFT code, with a search for lower electronic states, 2 runs (128 to 132 atoms): 83 to 86 s each on 16 vCPUs (Intel Xeon).", "RPBE single point on a slab in our DFT code, with a search for lower electronic states, 2 runs (128 to 132 atoms): 59 to 82 s each on 16 vCPUs (Intel Xeon).", "rev-vdW-DF2 force constants of an adsorbate by finite differences in our DFT code (132 atoms): 1,716 s on 16 vCPUs (Intel Xeon)."]}